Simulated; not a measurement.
{"film": "amorphous In–Ga–Zn oxide (In:Ga:Zn = 1:3:2)", "defect": "one added H", "method": "Plane-wave PAW DFT in VASP 6.6.1, with the potentials In_d, Ga_d_GW, Zn, O and H, at 450 eV, in a periodic amorphous cell of about 72 metal atoms, made self-consistent at the one k-point (¼, ¼, ¼). Each run begins with a rough one in PBEsol, which in a charged cell gives a BRMIX warning, as it starts from neutral atoms. Every run is a single point at a structure that r²SCAN relaxed in our DFT code, in a cell that a learned potential had quenched. A defect's structure is a minimum from a search about one site. It needn't be the lowest there, nor its charge the stable one. The cell has one defect for about 100 O, and a uniform background cancels any charge. Its O are matched to the perfect film's by the least movement, which also names any vacant site, and a distance from the defect is from the nearest of that site and its H. r²SCAN and LAK are meta-GGAs, and HSE06 is a screened hybrid. A shift is a core electron's binding energy, as XPS sees it, less its element's mean in the perfect cell. An initial-state shift has no hole, and is that of the depth of r²SCAN's 1s level, for the metals too. A shift with the hole comes from the cost in total energy of taking an electron from one atom's O 1s, In 3d, Ga 2p or Zn 2p shell and out of the cell, while the valence electrons relax, without spin, and the atoms and the other core electrons are held. That cost less the 1s level's depth is set against its mean over eight O, or two atoms of that metal, drawn at random from the perfect cell, and the difference is added to the initial-state shift. A defect's cell is aligned with the perfect one on the levels of the half of the atoms that lie furthest from the defect. The atoms described are any hydroxyl's O, the nearest metal to any H on metal and, where electrons are trapped, the nearby metal or pair of metals whose spheres gain most s electrons in r²SCAN. Beside an H, those must also match the metals that hold the electrons in our DFT code. If that leaves no O or no metal, the most changed one is added, which is that within 4 Å whose 1s level the defect moves most, up or down. In, Ga and Zn count as bonded to O within 2.65, 2.35 and 2.5 Å, and to H within 2.45, 2.2 and 2.25, and H to O within 1.3.", "film's_making": "The film is modelled by 8 cubic, periodic and stoichiometric cells of 168 atoms, with no surface and no hydrogen of their own. A learned potential cooled each from a melt, at 10 K/ps from 1,900 to 700 K, at no pressure. r²SCAN relaxed the cells to zero pressure, though a cube keeps a shear stress of about 1 GPa, and aged them: it put a vacancy (neutral, and +2) or a proton at each O, or a hydride beside each metal atom, relaxed, undid that and relaxed again, and kept any form that was over 0.04 eV lower with no O–O or metal–metal bond. A wider search can still find lower ones. A sputtered or ALD film isn't made so, and its structure may differ.", "known_errors": "An initial-state shift can have the wrong sign beside a defect: in our first 450 or so defects, r²SCAN's hole added 0.4 to 1.0 eV at a hydroxyl, and took 0.3 to 1.0 eV from a metal with trapped electrons, 0.2 ± 0.1 from a hydride's metal and 0.1 ± 0.2 from an O beside a vacancy. Beside a charged defect that was alone, with no free carriers, the shifts would be roughly 0.2 eV higher for each positive charge and lower for each negative one, which can be 100% of them, and that isn't added. The few drawn atoms leave the zero of the shifts with a hole unsure by about 0.04 eV, or 8% of a shift of 0.5 eV. In five defects' cells, a cutoff of 600 eV or four k-points moved r²SCAN's shifts by at most 0.01 eV, or 2% of their mean size. Between gases, such shifts were within about 5% of those of PySCF with all electrons, though each metal had only two or three gases. No larger cell was tried, and no second code has repeated a film.", "lab_check": "Against hydroxyls' measured O 1s shifts in eight crystalline hydroxides and oxyhydroxides, r²SCAN's were 14% (0.16 eV) off on average, mostly too small, which passes our bar of 25%. LAK's and HSE06's were 12% off. In amorphous InGaZnO₄, ZnGa₂O₄ and ZnAl₂O₄, seven separations of O 1s from a metal's line, less the same in that metal's own oxide, were 92% (0.23 eV) off in r²SCAN, which misses that bar, though the sources themselves scatter by 0.1 to 0.3 eV. The shifts of metal–metal bonds in GaSe and InSe had the right sign and were 33% too small, but are too few for a test. No shift at a vacancy or a hydride was checked.", "series": "XPS shifts: added H atoms in amorphous In–Ga–Zn oxide (In:Ga:Zn = 1:3:2)", "cell": {"name": "cell 2, site 167", "atoms_with_no_defect": "In12 Ga36 Zn24 O96", "side_Å": 12.81, "film's_density_g/cm³": 5.48}, "charge": "−1", "hydrogen_is": "H on metal", "atoms_within_4_Å_of_the_defect_or_described_below,_by_their_numbers_in_this_cell,_xyz_in_Å": "H 168: 0.00 0.00 0.00; Ga 18: -0.41 0.83 1.36; Zn 54: 0.63 0.92 -1.72; Ga 44: -2.35 -0.52 -1.03; O 143: -1.21 -0.03 -2.36; O 123: -2.55 0.77 0.29; O 111: 1.50 0.70 2.13; O 110: -0.37 2.60 0.70; O 152: -1.19 -0.70 2.36; O 125: 2.16 1.55 -0.68; O 101: -1.89 -2.18 -0.41; Ga 40: -1.27 -2.28 1.35; Ga 30: 2.81 0.64 0.74; O 167: 0.45 -2.90 1.40; O 145: 2.98 -1.20 0.85; O 80: 1.46 -0.31 -3.01; Zn 69: -1.72 2.82 -0.73; Zn 59: 1.38 3.13 0.02; O 78: -0.36 2.55 -2.29; In 4: 2.02 -1.98 2.54; O 150: -1.01 1.90 3.17", "about_this_form": ["A wider search in r²SCAN has since found a lower form at this site and charge.", "This form came from a search for H on metal, which usually isn't the lowest at this charge: in r²SCAN a hydroxyl beside a metal–metal bond is often lower."], "atoms": [{"line": "O 1s of atom 152", "is": "the most changed O within 4 Å", "neighbours_(and_how_many_O_each_metal_has)": "Ga at 1.88 Å (4 O), Ga at 1.98 Å (4 O), Zn at 2.03 Å (4 O)", "from_the_defect_Å": 2.73, "in_the_perfect_film": "Ga at 1.87 Å (4 O), Ga at 1.89 Å (4 O), Zn at 2.01 Å (4 O)", "moved_from_there_Å": 0.18, "initial-state_shift_in_r²SCAN_eV": 0.12, "of_which_the_change_from_the_perfect_film_eV": -0.45, "shift_with_the_hole_eV": {"r²SCAN": -0.06, "LAK": -0.05, "HSE06": -0.07}}, {"line": "Ga 2p of atom 18", "is": "the nearest metal to an H on metal", "neighbours": "O at 1.89, 1.98, 2.06 and 2.18 Å; H at 1.65 Å; nearest metal Zn at 2.81 Å", "from_the_defect_Å": 1.65, "in_the_perfect_film": "O at 1.80, 1.87, 1.87 and 1.92 Å; nearest metal Zn at 2.83 Å", "moved_from_there_Å": 0.44, "initial-state_shift_in_r²SCAN_eV": 0.11, "of_which_the_change_from_the_perfect_film_eV": -0.02, "shift_with_the_hole_eV": {"r²SCAN": -0.12, "LAK": -0.08, "HSE06": -0.15}}], "other_atoms_within_4_Å": {"columns": "the atom (and its neighbours), its distance from the defect in Å, its initial-state shift in r²SCAN, and the change in that from the perfect film, in eV", "rows": ["Zn 54 (4 O and 1 H, was 4 O) 2.05 -0.26 0.10", "Ga 44 (4 O) 2.62 -0.04 0.09", "O 143 (InGaZn2) 2.65 -0.21 -0.03", "O 123 (Ga2Zn, was Ga2Zn2) 2.68 0.27 0.22", "O 111 (Ga2Zn) 2.70 -0.05 -0.27", "O 110 (GaZn3, was GaZn2) 2.72 -0.62 -0.34", "O 125 (GaZn2) 2.74 -0.50 0.00", "O 101 (Ga2Zn) 2.91 0.14 -0.10", "Ga 40 (4 O) 2.93 0.22 -0.18", "Ga 30 (4 O) 2.97 -0.11 0.01", "O 167 (InGaZn) 3.25 -0.24 -0.13", "O 145 (InGa2) 3.32 -0.06 -0.06", "O 80 (InGaZn) 3.36 -0.23 -0.04", "Zn 69 (5 O) 3.38 -0.43 0.09", "Zn 59 (4 O) 3.42 -0.44 -0.29", "O 78 (InZn3) 3.44 -0.55 0.17", "In 4 (5 O) 3.80 0.15 -0.19", "O 150 (Ga2Zn2, was Ga2Zn) 3.83 -0.08 -0.18"]}, "initial-state_shifts_in_r²SCAN_of_the_cell's_96_O": {"mean_change_from_the_perfect_film_of_the_12_within_4_Å_eV": -0.1, "greatest_eV": {"here": 1.17, "at_the_same_sites_in_the_perfect_film": 1.16}, "number_over_+0.8_eV": {"here": 2, "at_the_same_sites_in_the_perfect_film": 2}}, "rough_addition_to_the_shifts_beside_the_defect_if_it_were_alone,_with_no_background_or_free_carriers,_as_a_point_charge_in_the_film's_calculated_static_permittivity_eV": -0.23, "mean_seconds_for_one_hole_on_16_vCPUs,_with_the_last_two_starting_from_r²SCAN's_orbitals": {"the start in PBEsol": 238, "r²SCAN": 490, "LAK": 484, "HSE06": 2788}, "run_times": ["r²SCAN ground state, with core levels and field gradients, in VASP, 2 runs (168 to 169 atoms): 660 to 683 s each on 16 vCPUs (AMD EPYC).", "single points with a core hole in r²SCAN, then LAK, then HSE06, in VASP, 2 runs (169 atoms): 2,804 to 5,201 s each on 16 vCPUs (AMD EPYC, Intel Xeon).", "LAK ground state, with core levels and field gradients, in VASP (169 atoms): 896 s on 16 vCPUs (AMD EPYC).", "HSE06 ground state, with core levels and field gradients, in VASP (169 atoms): 4,080 s on 16 vCPUs (AMD EPYC)."]}